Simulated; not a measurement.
{"formula": "BiNiPtO6", "space_group": "P4_2nm", "property": "relaxed structure and formation energy", "method": {"name": "r²SCAN+U (U = 2.4 eV on Ni)", "program": "dft", "known_error": "On oxides and halides with a U in our tests, it missed measured formation enthalpies by 0.03 eV per atom and volumes by 1% on average. Its competing phases and elements may have used any of our builds. Put on one zero, their energies agreed within 0.13 meV per atom in nine of ten, but about one magnetic run in fifty ended in another state."}, "notes": ["A learned potential took the relaxation's first steps, and DFT finished it. No distortion of lower symmetry was looked for, except any that an order of spins or orbitals brings, so the crystal may be unstable against one.", "The values with spin–orbit coupling rest on a further run, with no atom moved and the spins started along c. All the others leave it out. In our tests on four compounds of Pb, formation energies lay 0.12 eV per atom below measured enthalpies on average without the coupling, and 0.03 below with it.", "The hull is built from a list of measured and predicted phases of these elements, in the same method. Most of those were relaxed by a learned potential and then loosely by DFT, which in a few left the potential's cell as it was.", "The energies of the metals with a U, and of O₂, F₂ and Cl₂, each have a shift that is fitted to measured formation enthalpies.", "A label such as O1 counts that element's sites, in the structure's order.", "The formation energy is relative to rhombohedral Bi, Ni's fitted energy, fcc Pt and O₂'s fitted energy.", "Our list of phases has no other structure of this formula, so none was compared.", "Its gap is called direct or indirect in the zone of the magnetic cell, which is twice as large as the crystal's primitive cell and folds its bands.", "In our tests on oxides of divalent Mn or Ni, the gap in r²SCAN with a U was mostly too narrow, by up to 1.8 eV.", "r²SCAN+U can choose the wrong magnetic order, or give one to a crystal that really has none."], "caution": "Some of these results are doubtful; see the notes after them.", "values": {"formation_energy_eV_per_atom": -0.901, "energy_above_hull_meV_per_atom": 62, "band_gap_eV": 0.06, "gap_is_direct": false, "least_direct_gap_eV": 0.28, "density_g_per_cm3": 8.87, "volume_Å3_per_atom": 11.63, "magnetic_order": "antiferromagnetic", "kind_of_order_is_decided_in_this_method": true, "net_moment_μB_per_formula_unit": 0.0, "formation_energy_with_spin_orbit_eV_per_atom": -0.864, "band_gap_with_spin_orbit_eV": 0.06, "dimensions_of_bonding": 3, "is_polar": true, "nearest_neighbours_Å": {"Pt–O": 1.95, "Ni–O": 2.02, "Bi–O": 2.1}, "neighbours": {"Bi": "6 O (2 at 2.10, 2 at 2.12 and 2 at 2.15 Å) [BiO₆ octahedron, angles 75 to 103°]", "Ni": "6 O (2 at 2.02, 2 at 2.03 and 2 at 2.04 Å) [NiO₆ octahedron, angles 73 to 102°]", "Pt": "6 O (2 at 1.95, 2 at 1.97 and 2 at 1.99 Å) [PtO₆ octahedron, angles 74 to 102°]", "O1": "1 Pt at 1.99 Å, 1 Ni at 2.03 Å and 1 Bi at 2.10 Å", "O2": "1 Pt at 1.97 Å, 1 Ni at 2.02 Å and 1 Bi at 2.12 Å", "O3": "1 Pt at 1.95 Å, 1 Ni at 2.04 Å and 1 Bi at 2.15 Å"}, "shortest_distances_of_other_pairs_Å": {"Bi–Pt": 3.18, "Bi–Ni": 3.19, "Ni–Pt": 3.22}, "lowest_mixture_of_other_formulas": [{"formula": "Bi3Pt3O11", "space_group": "Pn-3", "share_of_atoms": 0.63, "formation_energy_eV_per_atom": -1.087, "structure_is_from": "the Materials Project"}, {"formula": "Ni7O8", "space_group": "Fm-3m", "share_of_atoms": 0.238, "formation_energy_eV_per_atom": -1.166, "structure_is_from": "our own calculations"}, {"formula": "O2", "share_of_atoms": 0.132}], "energy_above_that_mixture_meV_per_atom": 62}, "structure": {"cell": {"a": 4.673, "c": 9.587}, "sites": [["Bi", "2a", 0, 0, 0], ["Ni", "2a", 0, 0, 0.3327], ["Pt", "2a", 0, 0, 0.6681], ["O", "4c", 0.182, 0.182, 0.5031], ["O", "4c", 0.195, 0.195, 0.8241], ["O", "4c", 0.2052, 0.2052, 0.1737]], "relaxed_in": "r²SCAN+U (U = 2.4 eV on Ni)", "before_relaxation": {"source": "a calculated one from the Alexandria database", "space_group": "P4_2nm", "cell": {"a": 4.756, "c": 9.703}, "sites": [["Bi", "2a", 0, 0, 0], ["Ni", "2a", 0, 0, 0.3316], ["Pt", "2a", 0, 0, 0.6664], ["O", "4c", 0.18, 0.18, 0.502], ["O", "4c", 0.1946, 0.1946, 0.821], ["O", "4c", 0.2047, 0.2047, 0.1731]]}}, "notes_on_the_results": {"notes": ["Through its 6 O, Bi shares edges with 1 Ni and 1 Pt, and corners with 4 Ni and 4 Pt. Through its 6 O, Ni shares edges with 1 Bi and 1 Pt, and corners with 4 Bi and 4 Pt. Through its 6 O, Pt shares edges with 1 Bi and 1 Ni, and corners with 4 Bi and 4 Ni.", "Occupations of the d shells' natural orbitals, out of 1 for each spin, with U = 2.4 eV on Ni: Ni, majority 1.00, 0.99 × 2, 0.98 × 2 and minority 0.99 × 2, 0.97, 0.15 × 2.", "The electrons with a U may settle in several states, and this is the lowest that a search found in this cell.", "Spin–orbit coupling changes the gap by at most a third, and on average narrows the direct gaps by under a third of the least one, so the bands are taken not to be inverted by it. Its band edges weren't searched for again with spin–orbit coupling, so its gap with that may be too wide."]}, "run_times": {"relaxation_and_ground_state": ["The learned potential PET-OMat, first guess at the structure, which DFT may not use (18 atoms): 12 s on 4 vCPUs (AMD EPYC).", "r²SCAN+U single point, 8 runs: from 15 s (18 atoms, 128 k-points, light settings) to 29 s (18 atoms, 150 k-points, spin-polarised, light settings) on 4 vCPUs (AMD EPYC), summing to 3.0 min.", "r²SCAN+U single point, 17 runs (spin-polarised): from 12 s (18 atoms, 128 k-points, light settings) to 39 s (36 atoms, 243 k-points) on 16 vCPUs (AMD EPYC), summing to 6.5 min.", "r²SCAN+U search for the lowest filling of the orbitals, 2 runs (spin-polarised, light settings): 35 s (36 atoms, 9 k-points) and 73 s (18 atoms, 18 k-points) on 4 vCPUs (AMD EPYC).", "r²SCAN+U relaxation, 4 runs: from 17 s (18 atoms, 192 k-points, 7 steps) to 39 s (36 atoms, 100 k-points, spin-polarised, 5 steps) on 16 vCPUs (AMD EPYC), summing to 1.9 min.", "r²SCAN+U single point with band energies, 3 runs (36 atoms, spin-polarised): from 30 s (75 k-points, bands at 12 k-points) to 99 s (243 k-points, bands at 62 k-points) on 16 vCPUs (AMD EPYC), summing to 3.1 min.", "r²SCAN+U+SOC single point with band energies (36 atoms, 75 k-points, bands at 12 k-points): 59 s on 16 vCPUs (AMD EPYC).", "Together these used 3.7 vCPU-hours."]}}